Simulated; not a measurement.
{"formula": "La4PS3", "space_group": "I4/mmm", "property": "orbital make-up of the electronic states", "method": {"name": "r²SCAN+rVV10, with Löwdin's projections of the states", "program": "our DFT code", "known_error": "In our tests on 61 crystals, our DFT code and VASP agreed within 0.05 eV on a centre and 1 point on a share nine times in ten, but another choice of orbitals often changes a share by 10 to 60% of itself, and typically moves a centre by 0.1 eV, or by 0.3 for an early metal's d and 0.7 for a metal's p."}, "notes": ["Our DFT code projects the states on free atoms' orbitals, made orthogonal by Löwdin's method, and our own script averages over energy, so counts and shares are approximate.", "A shell's centre is the mean energy of the middle 80% of its filled states, over all its element's atoms, and its marks are the means around their 10% and 90% points. Its count includes its share of the bonds, so a formally empty shell has one too.", "Energies are from the Fermi level, and states are counted down to −12 eV, or −17 for La 5d, P 3p and S 3p. A shell may have gaps between its marks, so its centre is a mean and needn't be a level. Weight in a distant band can pull a mark far out, and the centre too.", "Densities of states are of both spins, and are converged to about 5%, except beside narrow peaks and in dips. Those at the Fermi level are averaged over about 0.1 eV, so beside a steep edge they take in its tail.", "The rest of the states lies in shells that aren't named, such as most elements' outer s, or in no orbital, as between the atoms. Most metals' empty p shells aren't projected on, so their neighbours' counts and shares take in part of that weight.", "The d shell of La is wide enough to take in part of the neighbours' states, so its weight in the filled states and at the Fermi level can be too high.", "The f shell of La is empty in the free atom, so its count is mixed in from other states, and its weight in the filled states and at the Fermi level depends much on the projection."], "structure": {"cell": {"a": 5.912, "c": 11.817}, "sites": [["La", "4c", 0, 0.5, 0], ["La", "4e", 0, 0, 0.2474], ["P", "2a", 0, 0, 0], ["S", "2b", 0, 0, 0.5], ["S", "4d", 0, 0.5, 0.25]], "relaxed_in": "r²SCAN+rVV10", "starting_structure": "a calculated one from the Alexandria database"}, "values": {"filled_shells": {"La 5d": {"electrons_per_atom": 2.0, "centre_eV": null, "lower_mark_eV": null, "upper_mark_eV": -0.4}, "La 4f": {"electrons_per_atom": 0.2, "centre_eV": -2.49, "lower_mark_eV": -4.8, "upper_mark_eV": -0.2}, "P 3p": {"electrons_per_atom": 3.7, "centre_eV": -2.81, "lower_mark_eV": -3.6, "upper_mark_eV": -2.2}, "S 3p": {"electrons_per_atom": 4.5, "centre_eV": -4.55, "lower_mark_eV": -5.3, "upper_mark_eV": -3.9}}, "states_at_the_fermi_level_per_eV_per_atom": 0.46, "mean_states_per_eV_per_atom_in_ranges_from_the_fermi_level": {"−1.5 to 0 eV": 0.25, "−0.3 to 0 eV": 0.39, "0 to 0.3 eV": 0.54, "0 to 1.5 eV": 0.77}, "shares_at_the_fermi_level_percent": {"La 5d": 72, "La 4f": 16, "S 3p": 4, "P 3p": 3, "the rest": 5}, "states_at_the_fermi_level_per_eV_per_atom_of_its_element": {"La 5d": 0.66, "La 4f": 0.15, "P 3p": 0.094, "S 3p": 0.053}}, "ground_state": {"method": "r²SCAN+rVV10", "program": "our DFT code", "energy_above_hull_meV_per_atom": 1, "magnetic_order": "none"}, "notes_on_the_results": {"notes": ["Part of La 5d lies far down, among the s bands, which pull its lower mark down to −9.3 eV, and can pull its centre too, which comes out at −3.39 eV, so neither is given as a value.", "Within 1.5 eV of the Fermi level the density of states, per eV and atom and averaged over about 0.1 eV, is highest (1.79) at the upper end of that range. Within 1.5 eV of the Fermi level it is lowest (0.063) at the lower end of that range."]}, "run_times": {"this_property": ["Our DFT code, r²SCAN+rVV10 single point with density of states (8 atoms, 7×7×7 k-mesh, 13×13×13 k-mesh for the density of states): 22 s on 16 vCPUs (AMD EPYC)."]}}